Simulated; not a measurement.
{"material": "amorphous SiO₂/largely crystalline HfO₂ with an oxide layer of 75% Ga and 25% Ti", "family": "dipole layers between amorphous silica and largely crystalline hafnia", "design": {"dopant": "Ga", "codopant": "Ti", "share": 25}, "added_cations_1e14_per_cm2": {"Ga": 5.44, "Ti": 1.81}, "method": "Learned potentials made this structure. NEP89 quenched the two films, and PET-MAD relaxed them, and then, with every mass set to 25 u, melted the middle of the stack at 5000 K, held it at 3200 K for 4.5 ps, cooled it to 1400 K in 9 ps and then to 100 K, and relaxed it. r²SCAN at 500 eV (PAW, Γ point, dipole correction) then relaxed it for up to 12 steps, towards 0.12 eV/Å. Atoms tagged 0 stayed where the potentials put them, and those tagged 2 moved as one body. The undoped stacks' and crystalline oxides' values were calculated beforehand in the DFT code, with the same PAW files. A threshold shift is the vacuum step of a blank, which is the same stack with a layer of HfO₂, less this stack's.", "check_against_measurements": "This method missed its check: for six elements, differences between mean shifts were 0.32 V off, where 0.25 was allowed and predicting no change gives 0.44. That supports a large change's direction, and not its size. The other quantities are unchecked. No measured shift was compared for Ga. Measured with Ti alone, in other stacks: about +0.25 V for 1 nm of its oxide (Maeng et al., Applied Physics Letters 96, 082905, 2010).", "limits": "There is no silicon channel, gate metal or fixed charge, and the layer was put at the interface by hand. The potentials have no explicit long-range electrostatics. PET-MAD's energies favour large dipoles more than r²SCAN's do, so it probably exaggerates differences between layers. The slab's free faces can set its gap. The melt's height is fixed by an assumed volume for each oxide, which the added thickness mostly repeats.", "note": "This is one small glass. Its step scatters from glass to glass by 0.6 to 1.2 V, depending on the layer, so only the mean of many is a prediction. A state's shares are as the DFT code divides it among the atoms, and another division would give other shares.", "zero_of_the_shifts": "The blank only adds HfO₂ to HfO₂, which should shift nothing, yet its vacuum step lies 0.26 ± 0.05 V from that of the stack with no layer, for an unknown cause. So the zero of these shifts is unsure by about that much, and those from the blank were mostly more negative than the measured ones.", "threshold_shift_of_all_cells_V": {"mean": 0.077, "standard_error": 0.066, "cells": 128, "mean_from_the_stack_with_no_layer": 0.342}, "r2SCAN": {"vacuum_step_hafnia_less_silica_eV": -1.729, "slab_gap_eV": 3.857, "highest_filled_state_shares": {"Si": 0.03, "O": 0.95, "Hf": 0.0, "Ga": 0.02, "Ti": 0.01}, "lowest_empty_state_shares": {"Si": 0.0, "O": 0.21, "Hf": 0.07, "Ga": 0.01, "Ti": 0.7}, "threshold_shift_V": 0.102, "largest_force_left_eV_per_angstrom": 0.921, "dopants": {"Ga": {"effective_coordination_number": 3.75, "oxygen_bond_angstrom": 1.833, "share_of_its_oxygens_on_Si": 0.37, "share_of_its_oxygens_on_Hf": 0.74}, "Ti": {"effective_coordination_number": 4.53, "oxygen_bond_angstrom": 1.874, "share_of_its_oxygens_on_Si": 0.56, "share_of_its_oxygens_on_Hf": 0.22}}, "Si_O_Si_bridges": 42, "oxygens_on_one_Si": 13, "O_O_bonds": 0}, "structure_from_the_learned_potentials": {"cell_angstrom": [10.5, 10.5, 29.0], "elements": "Si Si O O Si O O Si O Si Si Si O O O O Si Si O O O O Si O O O O O Si O Si O O O O O Si O Si O Si O O O O O O O O O Si O Si Si Si Si O Si O O O O O Si Si O O O O O O Si O O O O O O Hf O O O O O Hf O O Hf O Hf O O Hf O O O Hf Hf O Hf Hf O O Hf O O O O Hf Hf O Hf Hf Hf O O O O Hf O O O O O O O Hf O Hf Hf O O Hf O O O O Hf Hf Hf O Hf O O O O O Ga O O Ga Ga O O Ga Ti O Ga Ga O Ti O O O O", "tags": "100111101110010111010010101001011010100111000111111010001110000100111010112212212112222221111121121222211212222121211112221111112122212121211122111111111111111111111", "positions_angstrom": [[5.788, 3.288, 12.16], [10.06, 7.42, 6.53], [2.42, 7.739, 7.668], [3.802, 7.667, 9.787], [9.103, 0.601, 11.979], [0.686, 3.43, 9.734], [6.002, 6.095, 9.905], [6.4, 3.985, 7.076], [5.542, 10.3, 10.771], [3.007, 1.826, 11.989], [9.024, 0.028, 15.009], [7.18, 6.887, 6.224], [9.618, 8.591, 7.582], [6.314, 9.853, 13.427], [2.889, 2.609, 8.592], [0.936, 9.411, 10.224], [0.39, 3.165, 11.292], [7.125, 4.895, 9.811], [6.654, 5.325, 6.134], [10.278, 4.527, 11.895], [2.307, 5.9, 5.872], [6.117, 7.909, 5.493], [4.451, 6.285, 10.419], [0.992, 3.598, 7.066], [4.021, 4.699, 10.138], [8.722, 7.001, 5.664], [10.348, 7.244, 11.19], [6.251, 1.048, 8.64], [8.091, 9.01, 7.946], [3.943, 6.411, 11.953], [3.432, 8.661, 8.518], [2.391, 1.043, 10.718], [3.267, 0.942, 13.32], [0.709, 1.144, 8.514], [6.649, 3.686, 10.821], [4.889, 4.062, 7.646], [9.475, 5.936, 11.556], [2.571, 5.163, 8.347], [4.986, 8.916, 6.118], [2.042, 5.442, 13.583], [1.644, 0.185, 9.538], [1.003, 10.014, 12.749], [0.806, 8.001, 5.626], [0.138, 6.085, 7.291], [6.625, 2.439, 6.495], [6.382, 8.016, 11.853], [7.816, 0.95, 11.036], [8.649, 6.32, 12.905], [10.13, 1.757, 11.462], [8.518, 5.537, 10.31], [2.808, 6.711, 13.052], [2.778, 10.134, 8.511], [0.436, 8.756, 11.674], [1.266, 2.675, 8.401], [3.678, 4.028, 8.712], [6.469, 0.862, 7.015], [2.697, 2.824, 15.019], [5.482, 9.331, 12.068], [4.373, 2.609, 11.685], [7.447, 4.266, 8.275], [7.717, 10.283, 6.959], [4.834, 8.659, 7.724], [3.55, 8.438, 5.431], [6.854, 0.242, 9.94], [1.484, 5.181, 7.121], [7.299, 7.582, 7.709], [1.754, 2.951, 12.286], [7.754, 9.494, 9.427], [6.566, 2.277, 13.139], [5.354, 0.035, 6.09], [3.942, 9.184, 12.392], [2.321, 7.546, 6.053], [4.716, 7.794, 19.497], [7.732, 0.93, 19.871], [3.505, 4.406, 23.518], [5.951, 7.9, 23.565], [10.066, 4.491, 19.754], [6.27, 6.149, 21.753], [7.387, 0.901, 22.033], [2.643, 3.765, 17.592], [3.55, 6.145, 21.557], [1.908, 9.47, 18.018], [7.615, 7.893, 19.947], [8.804, 9.648, 21.556], [7.388, 4.4, 22.039], [8.758, 7.901, 23.514], [3.504, 0.901, 23.508], [2.139, 7.898, 22.035], [5.946, 0.896, 23.558], [0.977, 4.517, 18.258], [7.666, 0.704, 15.692], [2.666, 0.986, 19.862], [8.815, 9.651, 19.493], [4.817, 4.759, 19.047], [8.752, 0.903, 23.51], [10.253, 0.32, 16.014], [3.516, 6.15, 19.49], [10.052, 6.148, 23.142], [7.131, 6.272, 18.012], [2.139, 4.4, 22.039], [4.804, 9.646, 23.137], [6.269, 2.651, 21.751], [1.024, 9.649, 21.755], [6.363, 4.318, 17.791], [5.248, 1.151, 15.765], [5.949, 4.396, 23.569], [7.634, 9.639, 17.861], [8.798, 2.654, 21.557], [4.801, 6.147, 23.145], [2.136, 0.9, 22.038], [3.549, 2.656, 21.558], [8.727, 6.065, 19.329], [7.39, 7.898, 22.039], [3.524, 2.767, 18.982], [1.02, 6.148, 21.748], [10.234, 0.462, 19.119], [5.568, 4.594, 13.085], [8.766, 8.971, 14.713], [9.028, 2.623, 19.391], [8.756, 4.406, 23.515], [3.552, 9.646, 21.552], [1.019, 2.649, 21.748], [2.885, 1.337, 17.334], [2.292, 7.947, 20.001], [2.311, 4.41, 19.948], [0.155, 2.639, 18.014], [0.937, 0.749, 17.508], [7.798, 2.603, 17.793], [10.051, 9.648, 23.144], [6.23, 8.164, 18.253], [0.701, 7.896, 23.565], [0.695, 0.9, 23.566], [4.801, 2.649, 23.144], [7.566, 4.316, 19.709], [0.699, 4.396, 23.565], [9.928, 7.85, 18.993], [3.508, 7.899, 23.507], [3.487, 9.684, 19.399], [10.05, 2.649, 23.142], [7.632, 7.933, 13.409], [5.334, 2.485, 18.168], [6.542, 0.945, 17.5], [6.275, 9.647, 21.745], [8.798, 6.151, 21.556], [9.766, 5.403, 17.384], [9.354, 9.469, 11.841], [5.044, 8.175, 16.751], [4.751, 6.967, 15.502], [6.432, 6.87, 14.582], [5.139, 5.199, 16.159], [6.42, 0.958, 14.3], [6.29, 4.982, 14.651], [8.958, 0.848, 13.586], [10.429, 3.68, 14.866], [1.148, 7.896, 18.507], [3.372, 1.272, 15.477], [5.222, 10.212, 18.574], [1.544, 3.836, 14.088], [9.284, 4.458, 15.895], [1.74, 7.876, 12.578], [2.547, 9.558, 13.541], [2.001, 6.352, 18.03], [2.488, 10.173, 15.304], [7.506, 4.264, 15.818], [3.425, 7.49, 14.374]]}, "structure_after_r2SCAN": {"cell_angstrom": [10.5, 10.5, 29.0], "elements": "Si Si O O Si O O Si O Si Si Si O O O O Si Si O O O O Si O O O O O Si O Si O O O O O Si O Si O Si O O O O O O O O O Si O Si Si Si Si O Si O O O O O Si Si O O O O O O Si O O O O O O Hf O O O O O Hf O O Hf O Hf O O Hf O O O Hf Hf O Hf Hf O O Hf O O O O Hf Hf O Hf Hf Hf O O O O Hf O O O O O O O Hf O Hf Hf O O Hf O O O O Hf Hf Hf O Hf O O O O O Ga O O Ga Ga O O Ga Ti O Ga Ga O Ti O O O O", "tags": "100111101110010111010010101001011010100111000111111010001110000100111010112212212112222221111121121222211212222121211112221111112122212121211122111111111111111111111", "positions_angstrom": [[5.668, 3.251, 11.976], [10.06, 7.42, 6.53], [2.42, 7.739, 7.668], [3.812, 7.665, 9.764], [9.033, 0.647, 11.891], [0.676, 3.467, 9.726], [6.009, 6.085, 9.818], [6.4, 3.985, 7.076], [5.496, 10.267, 10.703], [2.901, 1.783, 11.936], [8.953, 0.323, 14.922], [7.18, 6.887, 6.224], [9.618, 8.591, 7.582], [6.452, 9.904, 13.288], [2.889, 2.609, 8.592], [0.748, 9.402, 10.16], [0.352, 3.104, 11.262], [7.074, 4.844, 9.802], [6.654, 5.325, 6.134], [10.139, 4.363, 12.016], [2.307, 5.9, 5.872], [6.117, 7.909, 5.493], [4.485, 6.291, 10.366], [0.992, 3.598, 7.066], [4.003, 4.718, 10.138], [8.722, 7.001, 5.664], [10.023, 7.231, 11.535], [6.251, 1.048, 8.64], [8.091, 9.01, 7.946], [4.094, 6.504, 11.918], [3.432, 8.661, 8.518], [2.312, 0.934, 10.705], [3.153, 0.867, 13.232], [0.709, 1.144, 8.514], [6.507, 3.554, 10.609], [4.889, 4.062, 7.646], [9.346, 5.787, 11.834], [2.571, 5.163, 8.347], [4.986, 8.916, 6.118], [1.928, 5.369, 13.014], [1.575, 0.13, 9.503], [0.847, 9.813, 12.846], [0.806, 8.001, 5.626], [0.138, 6.085, 7.291], [6.625, 2.439, 6.495], [6.577, 8.075, 11.714], [7.742, 1.002, 10.981], [8.693, 6.135, 13.357], [10.128, 1.668, 11.263], [8.353, 5.449, 10.605], [2.719, 6.712, 12.727], [2.778, 10.134, 8.511], [0.343, 8.736, 11.639], [1.266, 2.675, 8.401], [3.678, 4.028, 8.712], [6.469, 0.862, 7.015], [2.446, 2.76, 14.886], [5.569, 9.304, 11.996], [4.251, 2.551, 11.573], [7.447, 4.266, 8.275], [7.717, 10.283, 6.959], [4.834, 8.659, 7.724], [3.55, 8.438, 5.431], [6.822, 0.232, 9.911], [1.484, 5.181, 7.121], [7.299, 7.582, 7.709], [1.672, 2.881, 12.24], [7.756, 9.499, 9.422], [6.459, 2.302, 12.978], [5.354, 0.035, 6.09], [4.092, 9.117, 12.498], [2.321, 7.546, 6.053], [4.137, 8.192, 18.938], [7.194, 1.333, 19.375], [2.969, 4.838, 23.04], [5.415, 8.332, 23.087], [9.568, 4.949, 19.19], [5.734, 6.58, 21.275], [6.851, 1.333, 21.555], [1.912, 3.555, 17.251], [3.014, 6.577, 21.079], [1.279, 9.892, 17.633], [7.136, 8.325, 19.506], [8.268, 10.08, 21.078], [6.852, 4.832, 21.561], [8.222, 8.333, 23.036], [2.968, 1.333, 23.03], [1.603, 8.33, 21.557], [5.41, 1.328, 23.08], [0.409, 4.892, 17.636], [7.581, 1.017, 15.532], [2.029, 1.425, 19.428], [8.47, 10.034, 19.049], [4.22, 5.126, 18.494], [8.216, 1.335, 23.032], [10.211, 0.755, 15.811], [2.965, 6.564, 19.023], [9.516, 6.58, 22.664], [6.605, 6.652, 17.603], [1.603, 4.832, 21.561], [4.268, 10.078, 22.659], [5.733, 3.083, 21.273], [0.488, 10.081, 21.277], [5.923, 4.671, 17.379], [5.068, 1.246, 15.508], [5.413, 4.828, 23.091], [7.268, 9.97, 17.472], [8.262, 3.086, 21.079], [4.265, 6.579, 22.667], [1.6, 1.332, 21.56], [3.013, 3.088, 21.081], [8.247, 6.514, 18.822], [6.854, 8.33, 21.561], [3.133, 3.18, 18.724], [0.484, 6.58, 21.27], [9.751, 1.017, 18.82], [5.51, 4.64, 12.758], [8.736, 9.223, 14.694], [8.53, 3.062, 18.958], [8.22, 4.838, 23.037], [3.016, 10.078, 21.075], [0.483, 3.081, 21.27], [2.82, 1.208, 17.162], [1.757, 8.332, 19.515], [1.786, 4.848, 19.436], [-0.527, 3.085, 17.533], [0.694, 1.435, 17.385], [7.299, 3.05, 17.397], [9.515, 10.08, 22.666], [5.776, 8.592, 17.87], [0.165, 8.328, 23.087], [0.159, 1.332, 23.088], [4.265, 3.081, 22.666], [7.052, 4.754, 19.303], [0.163, 4.828, 23.087], [9.49, 8.266, 18.625], [2.972, 8.331, 23.029], [2.976, 10.122, 18.829], [9.514, 3.081, 22.664], [7.801, 8.143, 13.278], [4.892, 2.848, 17.833], [6.219, 1.306, 17.321], [5.739, 10.079, 21.267], [8.262, 6.583, 21.078], [9.275, 6.108, 16.937], [9.225, 9.506, 11.825], [4.818, 8.606, 16.208], [4.61, 7.232, 15.134], [6.326, 7.149, 14.267], [4.853, 5.437, 15.692], [6.336, 1.02, 14.162], [6.154, 5.263, 14.268], [8.951, 1.046, 13.452], [10.656, 4.629, 15.238], [0.663, 8.237, 17.968], [3.211, 1.188, 15.291], [4.879, 10.535, 18.314], [1.495, 4.034, 14.111], [9.012, 5.403, 15.204], [1.818, 7.868, 12.026], [2.53, 9.445, 13.443], [1.562, 6.694, 17.492], [2.532, 9.992, 15.15], [7.364, 4.616, 15.423], [3.042, 7.436, 14.18]]}, "run_times": ["melt and quench of 2 cells with the learned potential PET-MAD, 64 runs (165 atoms): 2,139 to 5,651 s each on 4 vCPUs (AMD EPYC, Intel Xeon).", "r²SCAN relaxation, 128 runs (165 atoms): 107 to 778 s each on 16 vCPUs (AMD EPYC, Intel Xeon).", "HSE06 single point, 4 runs (165 atoms): 545 to 797 s each on 16 vCPUs (AMD EPYC)."]}